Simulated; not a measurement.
{"formula": "FeRhSbO6", "space_group": "P-31c", "property": "plasma frequency and Fermi velocity", "method": {"name": "r²SCAN+U (U = 2.5 eV on Fe)", "program": "The DFT code and BoltzTraP2 26.3.1", "known_error": "In our tests on 28 metals, its plasma frequencies missed the measured ones by 13% in the median and were mostly too high, most of all in the magnets Fe and FeSn, at 1.7 and 2.6 times the measured."}, "notes": ["BoltzTraP2 interpolated the bands from 606 irreducible k-points. The sums over the Fermi surface are at 300 K, without spin–orbit coupling. The plasma frequency is Drude's, unscreened. All electrons are taken to have one mean free path λ, which isn't calculated. Correlations that make electrons heavier are left out.", "These figures depend on the U, and this method can leave a real Mott insulator metallic.", "These are the figures of the magnetic order that is given, and can change much with that order.", "The remaining notes are on the crystal's structure and ground state.", "The magnetic orders were compared without spin–orbit coupling, which is strong on Rh, and can change which is lowest.", "r²SCAN+U can choose the wrong magnetic order, or give one to a crystal that really has none."], "caution": "Some of these results are doubtful; see the notes after them.", "structure": {"cell": {"a": 5.103, "c": 8.679}, "sites": [["Fe", "2b", 0, 0, 0], ["Rh", "2c", "1/3", "2/3", 0.25], ["Sb", "2d", "2/3", "1/3", 0.25], ["O", "12i", 0.0007, 0.3399, 0.1282]], "relaxed_in": "r²SCAN+U (U = 2.5 eV on Fe)", "starting_structure": "a calculated one from the Alexandria database"}, "values": {"plasma_frequency_eV": 1.11, "rms_fermi_velocity_1e5_m_per_s": 1.43, "resistivity_times_mean_free_path_1e-16_ohm_m2": 60.7, "lowest_plasma_frequency_eV": 0.77, "highest_plasma_frequency_eV": 1.25, "resistivity_times_mean_free_path_along_best_axis_1e-16_ohm_m2": 50.1, "resistivity_times_mean_free_path_along_worst_axis_1e-16_ohm_m2": 105, "spin_polarisation_of_current_percent": -100}, "ground_state": {"method": "r²SCAN+U", "program": "dft", "energy_above_hull_meV_per_atom": 120, "magnetic_order": "ferrimagnetic", "kind_of_order_is_decided_in_this_method": false}, "notes_on_the_results": {"notes": ["The plasma frequency is 1.25 eV in the ab plane and 0.77 along c, with a root mean square of 1.11.", "The resistivity times λ is 50.1 × 10⁻¹⁶ Ω m² in the ab plane and 105 along c, with a harmonic mean of 60.7.", "The mean plasma frequency is 0.02 eV for the majority spin and 1.11 eV for the minority spin, which add in squares. In these sums the two spins have 0.00 and 0.25 states per eV and atom. With one relaxation time, the current's spin polarisation is 100%, in favour of the minority spin.", "In this method it has few carriers, whose number rests on a slight overlap of the bands, so these figures are only rough.", "The remaining notes are on the crystal's structure and ground state.", "The magnetic order is undecided, since the lowest states are too close to rank with confidence.", "The Rh ions lie on a symmetry axis and, by a rough count from the net moment, may have their d level partly filled, and no run started from a Jahn–Teller distortion that alternates from ion to ion. So r²SCAN+U could have missed a gap that needs such a distortion, or an order of the orbitals or charges.", "The crystal comes out as a metal with its U, which suits insulators: a U favours moments, and an order of charges or orbitals that would open a gap can be missed."]}, "run_times": {"this_property": ["r²SCAN+U single point with band energies, 5 runs (18 atoms, 600 k-points, spin-polarised): from 31 s (bands at 88 k-points) to 69 s (bands at 606 k-points) on 16 vCPUs (AMD EPYC), summing to 4.4 min.", "BoltzTraP2, band interpolation and Boltzmann transport, 3 runs (18 atoms, 9 bands): from 4 s (88 irreducible k-points) to 5 s (606 irreducible k-points) on 4 vCPUs (AMD EPYC), summing to 14 s.", "Together these used 72 vCPU-minutes."]}}